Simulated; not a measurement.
{"step": "NO* → N* + O*", "face": "Rh(111)", "about": "Part of a network of reactions for the thermal atomic layer deposition of Rh on itself. The slab was cut from the crystal at rev-vdW-DF2's lattice (a = 3.811 Å), and is 6.6 Å thick, with its lowest 50% of atoms held. In rev-vdW-DF2's tests of this slab with Cl, CO and an adatom, a finer k-mesh than the energies' moved an energy of adsorption by up to 0.01 eV (0.6%), a wider cell (where the site was the same) by 0.04 eV (2.1%), and more held layers by 0.06 eV (3.0%), where the percentages are of those energies' mean size. The clean slab has no moment in rev-vdW-DF2, but r²SCAN+rVV10 has a magnetic state that is 3 meV an atom lower, which isn't used.", "method": "Plane-wave PAW DFT in our DFT code. rev-vdW-DF2 made the structures and vibrations, from starts that learned potentials proposed, and r²SCAN+rVV10, optB88-vdW and RPBE are single points on those structures. optB88-vdW is close kin to rev-vdW-DF2, so their agreement shows little, and RPBE has no dispersion, so it binds large fragments too weakly. A star marks what is adsorbed. Each fragment is alone in its cell on a clean face, where a film that grows is crowded and rough. Energies are electronic, with no zero-point energy unless they say so. The slab is Rh64, with its lowest 32 atoms held, in a cell of 1.01 nm² by 22.5 Å, with a dipole correction. Its k-mesh is 2×2 shifted for structures and 3×3 shifted for energies, which are extrapolated from a Gaussian smearing of 0.2 eV. Each energy had a search for lower electronic states. rev-vdW-DF2's also tested for a magnet, and the other methods have spin only where it found one. Wavenumbers are with the slab held still, so by the reduced mass the stretch of a bond to one of its atoms is too low, by up to about half where that atom is much the lighter. Reactants and products are each at their lowest found, and apart, from runs that aren't among those timed here. Atoms count as bonded within 1.22 times the sum of their covalent radii plus 0.1 Å, and hollows of different stacking aren't told apart.", "search": "The learned potential PET-MAD began 18 scans and 40 guesses with the bonds half made, and refined the lowest, which it also tried at 24 other places. Another learned potential climbed from 32 copies of the lowest tops. DFT tried 3 of the lowest paths, and a lower one may exist. Moves between sites and conformers are taken to be faster than the step. One calculator jumped between all these structures, which is the likely cause of any warning on its trajectory's energy.", "known_errors": ["Against 15 barriers of small molecules on Ru, Rh, Ir and NiAl, derived from measurements (three are those of functionals that match molecular beams, one of them RPBE), the mean absolute error was 0.41 eV (46% of the mean size) in rev-vdW-DF2, 0.50 (55%) in r²SCAN+rVV10, 0.35 (39%) in optB88-vdW and 0.16 (18%) in RPBE. On average rev-vdW-DF2 put the 7 from the gas 0.56 eV (77%) too low, the 5 splittings on the surface 0.29 eV (31%) too low and the 3 recombinations 0.28 eV (22%) too high. In rev-vdW-DF2, 29 differences between them of over 0.2 eV (0.87 on average) were 58% off, and 86% had the right sign. So rev-vdW-DF2 missed our pass mark (0.2 eV and 25%, with differences under 50% off and 85% right in sign). RPBE met it. Trends between faces are barely tested. No measured case had a halogen, a precursor or a large ligand, or was on Mo or a silicide.", "A random 162 steps were searched again on PET-MAD alone, about three times as hard and from another seed. In rev-vdW-DF2 its top was over 0.1 eV lower (about 14% of a typical barrier) in 24, and that much higher in 11. Only 10 of the lower ones were converged saddles that lead to the products, and those were at most 0.5 eV lower.", "As a test of the program alone, VASP made r²SCAN+rVV10 single points on the same structures for 1099 steps of smaller fragments without spin. Its barriers differed from our DFT code's by a mean 0.004 eV (0.6% of their mean size), and by at most 0.03."], "outcome": "The top is a saddle that was converged on DFT's forces, with a negative curvature along its mode. DFT relaxations from its two sides gave the structures before and after it. Those could stop at 0.05 eV/Å, so either may be a shelf and no true minimum.", "top_above_the_reactants_eV": {"rev-vdW-DF2": 1.52, "r²SCAN+rVV10": 1.53, "optB88-vdW": 1.49, "RPBE": 1.67, "range": "0.18 eV, 12% of their mean size (0.04 eV without RPBE)"}, "reaction_energy_eV": {"rev-vdW-DF2": -0.97, "r²SCAN+rVV10": -1.19, "optB88-vdW": -0.97, "RPBE": -0.71, "range": "0.48 eV, 50% of their mean size (0.22 eV without RPBE)", "signs": "agree"}, "rates": {"about": "By transition-state theory, at kT/h over the highest in free energy of the top and the two sides, with no tunnelling, diffusion or count of equivalent paths. Where two fragments meet, a constant is per site, and is to be multiplied by both coverages. The adsorbate's atoms vibrate harmonically on a rigid slab, with imaginary modes and those under 50 cm⁻¹ raised to that, which understates the entropy of what is loosely bound.", "°C": [200, 300, 400], "forward": {"rev-vdW-DF2_zero_point_change_to_the_top_eV": -0.06, "rev-vdW-DF2_prefactor_over_the_top_at_300_°C_per_s": "4.3e+12", "log10_rate_constant_per_s": {"rev-vdW-DF2": [-2.9, -0.2, 1.8], "r²SCAN+rVV10": [-3.0, -0.2, 1.7], "optB88-vdW": [-2.6, 0.1, 2.0], "RPBE": [-4.6, -1.5, 0.6], "range": [2.0, 1.6, 1.4], "range_without_RPBE": [0.4, 0.3, 0.3]}}, "backward": {"rev-vdW-DF2_zero_point_change_to_the_top_eV": -0.04, "rev-vdW-DF2_prefactor_over_the_top_at_300_°C_per_s": "1.5e+13", "log10_rate_constant_per_s": {"rev-vdW-DF2": [-12.9, -8.3, -5.1], "r²SCAN+rVV10": [-15.3, -10.3, -6.8], "optB88-vdW": [-12.7, -8.1, -4.9], "RPBE": [-11.8, -7.4, -4.3], "range": [3.5, 2.9, 2.5], "range_without_RPBE": [2.6, 2.2, 1.9]}}}, "in_rev-vdW-DF2": {"apart": {"NO*": "N to 3 Rh", "N*": "N to 3 Rh", "O*": "O to 3 Rh"}, "along_the_path": {"before": {"eV_against_the_top_on_the_structures_mesh": -0.87, "parting_N1–O2_Å": 1.26, "bonded": "N to 2 Rh; O to 1 Rh"}, "top": {"eV_against_the_top_on_the_structures_mesh": 0.0, "parting_N1–O2_Å": 1.74, "bonded": "N to 2 Rh; O to 2 Rh"}, "after": {"eV_against_the_top_on_the_structures_mesh": -2.12, "parting_N1–O2_Å": 2.96, "bonded": "N to 3 Rh; O to 3 Rh"}}, "at_the_top": {"bonds_to_the_slab_Å": {"N1–Rh(s)": [1.86, 1.97], "O2–Rh(s)": [1.96, 2.12]}, "bader_charge_e": -0.96, "bader_charges_e": {"N1": -0.39, "O2": -0.57}, "work_function_eV": {"clean": 5.43, "with_it": 5.68}, "d_band_centre_of_the_bonded_atoms_when_clean_eV": -1.77, "largest_move_of_a_slab_atom_Å": 0.15, "wavenumbers_cm-1": "484i 208 269 391 490 570", "structure_Å": "N1 0.00 0.00 1.44; O2 -0.92 -1.46 1.58; Rh(s) 0.62 -1.34 0.13; Rh(s) -0.81 1.02 0.11; Rh(s) -2.18 -1.33 0.08"}}, "run_times": ["a search for a fragment's poses with the learned potential PET-MAD (66 atoms): 104 s on 16 vCPUs (AMD EPYC).", "a search for a step's saddles with the learned potential PET-MAD (66 atoms): 395 s on 16 vCPUs (AMD EPYC).", "rev-vdW-DF2 search for a saddle and its ends in our DFT code, with the learned potential PET-MAD choosing the steps, 2 runs (66 atoms): 308 to 351 s each on 16 vCPUs (AMD EPYC).", "rev-vdW-DF2 relaxation of a slab in our DFT code (64 atoms): 27 s on 16 vCPUs (AMD EPYC).", "rev-vdW-DF2 single point on a slab in our DFT code, with a search for lower electronic states, 3 runs (64 to 66 atoms): 21 to 354 s each on 16 vCPUs (AMD EPYC, Intel Xeon).", "r²SCAN+rVV10 single point on a slab in our DFT code, with a search for lower electronic states, 2 runs (64 to 66 atoms): 101 to 103 s each on 16 vCPUs (AMD EPYC).", "optB88-vdW single point on a slab in our DFT code, with a search for lower electronic states, 2 runs (64 to 66 atoms): 43 to 48 s each on 16 vCPUs (AMD EPYC).", "RPBE single point on a slab in our DFT code, with a search for lower electronic states, 2 runs (64 to 66 atoms): 25 to 26 s each on 16 vCPUs (AMD EPYC).", "searches for saddles and their ends with a learned potential, and not DFT (66 atoms): 10 s on one shared H100.", "rev-vdW-DF2 force constants of an adsorbate by finite differences in our DFT code (66 atoms): 121 s on 16 vCPUs (AMD EPYC)."]}